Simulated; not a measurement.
{"formula": "BaLaMgSbO6", "space_group": "F-43m", "property": "electric field gradients and quadrupole couplings", "method": {"name": "r²SCAN", "program": "dft", "known_error": "In our tests on 74 crystals, 83 quadrupole couplings of various elements lay typically 10% from the measured ones, and within 25% four times in five, though small ones can be far off."}, "notes": ["The gradients are for atoms at rest. Vzz is the tensor's principal value of largest size. A coupling is the size of eQVzz/h, for the isotope's tabulated quadrupole moment Q (Stone, IAEA, INDC(NDS)-0833, 2021).", "Spin–orbit coupling is left out, which can move the gradients at and beside Sb. In our tests it moved some heavy elements' by next to nothing, and Bi's in Bi₂Se₃ by over half.", "The remaining notes are on the crystal's structure and ground state.", "The gap in r²SCAN is typically 20 to 30% too narrow, by our tests."], "caution": "Some of these results are doubtful; see the notes after them.", "structure": {"cell": {"a": 8.038}, "sites": [["Ba", "4a", 0, 0, 0], ["La", "4b", 0.5, 0.5, 0.5], ["Mg", "4c", 0.25, 0.25, 0.25], ["Sb", "4d", 0.75, 0.75, 0.75], ["O", "24g", 0.5048, 0.25, 0.25]], "relaxed_in": "r²SCAN", "starting_structure": "a calculated one from the Alexandria database"}, "values": {"sites": {"Ba": {"Vzz_1e21_V_per_m2": 0.0}, "La": {"Vzz_1e21_V_per_m2": 0.0}, "Mg": {"Vzz_1e21_V_per_m2": 0.0}, "Sb": {"Vzz_1e21_V_per_m2": 0.0}, "O": {"Vzz_1e21_V_per_m2": 6.07, "asymmetry": 0.9, "Vzz_axis": "along ⟨100⟩ (along its bonds to Mg and Sb)", "isotope": "17O", "quadrupole_coupling_size_MHz": 3.76, "highest_NQR_line_MHz": 1.01}}}, "ground_state": {"method": "r²SCAN", "program": "dft", "energy_above_hull_meV_per_atom": 50, "magnetic_order": "none"}, "notes_on_the_results": {"notes": ["By Löwdin's projections, O's p orbital along the axis of Vzz holds 1.62 electrons, and the two across it 1.75 each on average. These counts move charge from anions to cations, so they compare only between sites with like neighbours, and to about 0.03 electron. In our tests an imbalance of under 0.2 electron followed the gradient poorly.", "Where the asymmetry is near 1, Vzz's sign and axis say little.", "The remaining notes are on the crystal's structure and ground state.", "The crystal lies 50 meV per atom above another structure of this formula, one from our own calculations in space group P2_1/m."]}, "run_times": {"this_property": ["r²SCAN single point with electric field gradients (10 atoms, 7×7×7 k-mesh): 11 s on 4 vCPUs (AMD EPYC).", "r²SCAN single point (10 atoms, 7×7×7 k-mesh): 10 s on 4 vCPUs (AMD EPYC).", "Together these used 84 vCPU-seconds."]}}